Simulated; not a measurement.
{"formula": "Co10AlB3", "space_group": "Fm-3m", "property": "Bader charges", "method": {"name": "r²SCAN, with Bader's analysis of the density", "program": "our DFT code", "known_error": "In our tests on over 100 crystals, our DFT code's and VASP's mean charges of an element differed by 0.01 e in the median, and by about 0.3 e at most, in perchlorates, where our DFT code's match a calculation with all the electrons."}, "notes": ["Sites are numbered by element in the order of the structure's list, and are given only where an element's atoms differ by 0.05 e or more.", "A Bader charge is not an oxidation state: in a salt it's usually smaller, and in an alloy it also counts how the atoms share the space.", "Our own script averages the atoms' charges, and gives any maximum of the density on a bond between two like atoms of a non-metal or metalloid to those atoms.", "Electrons between the atoms, as in an electride, count as an atom's unless the density has a maximum there.", "The remaining notes are on the crystal's structure and ground state.", "r²SCAN puts the magnetic metals Cr, Fe and Co too low in energy beside many of their compounds, so one that has been made can seem unstable, most of all where that element is among its competing phases.", "r²SCAN can give a metal moments that are too large, or that the real one lacks, and can choose the wrong order."], "structure": {"cell": {"a": 10.345}, "sites": [["Co", "32f", 0.3818, 0.3818, 0.3818], ["Co", "48h", 0, 0.1681, 0.1681], ["Al", "8c", 0.25, 0.25, 0.25], ["B", "24e", 0.2803, 0, 0]], "relaxed_in": "r²SCAN", "starting_structure": "a calculated one from the Alexandria database"}, "values": {"mean_charges_e": {"Co": -0.05, "Al": 1.96, "B": -0.5}, "charges_of_unlike_sites_e": {"Co1": -0.29, "Co2": 0.11}, "mean_basin_volumes_Å3": {"Co": 11.1, "Al": 5.7, "B": 7.4}}, "ground_state": {"method": "r²SCAN", "program": "our DFT code", "energy_above_hull_meV_per_atom": 65, "magnetic_order": "ferromagnetic"}, "run_times": {"this_property": ["Our DFT code, r²SCAN single point with Bader charges (28 atoms, 7×7×7 k-mesh, spin-polarised): 66 s on 16 vCPUs (AMD EPYC)."]}}